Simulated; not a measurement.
{"formula": "K2Na2Sm4Nb2O13", "space_group": "C2/c", "property": "relaxed structure and formation energy", "method": {"name": "r²SCAN", "program": "our DFT code", "known_error": "On compounds of trivalent lanthanides with 4f in the core in our tests, it missed measured volumes by 1.5% and five formation enthalpies by 0.1 eV per atom on average. Its competing phases and elements may have used any of our builds. Put on one zero, their energies agreed within 0.13 meV per atom in nine of ten, but about one magnetic run in fifty ended in another state."}, "notes": ["A learned potential took the relaxation's first steps, and DFT finished it. No distortion of lower symmetry was looked for, except any that an order of spins or orbitals brings, so the crystal may be unstable against one.", "The hull is built from a list of measured and predicted phases of these elements, in the same method. Most of those were relaxed by a learned potential and then loosely by DFT, which in a few left the potential's cell as it was.", "A label such as Sm1 counts that element's sites, in the structure's order.", "Our list of phases has no other structure of this formula, so none was compared.", "Sm is calculated as trivalent, with its 4f electrons held in the core, so their moment and levels are left out. Its PAW file is pslibrary's, regenerated with an added f projector that was set by agreement with VASP.", "Holding 4f in the core leaves false steps in formation energy from one lanthanide to the next. In our tests against measurement, and relative to La₂O₃, the sesquioxides in plain r²SCAN are bound too weakly by 0.4 eV for each Pr, 0.25 for Nd and 0.1 for Sm, and too strongly by up to 0.1 for Tb to Er and 0.2 for Tm. Gd's and Lu's, with 4f in the valence, are 0.15 and 0.2 too weak on that scale. The steps are smaller in alloys. The energy above the hull mostly cancels these steps. A frozen 4f shell overstates the lanthanides' contraction. In our r²SCAN tests against measured cells, insulators' volumes were typically 2% too large with Pr or Nd and 1 to 2% too small with Dy to Tm, against 0.5% too large with Y, La or Lu. Sm's empty 4f level may really lie below the conduction band, and narrow the gap.", "The gap in r²SCAN is usually too narrow, unless a real 4f level lies inside it."], "structure": {"cell": {"a": 24.155, "b": 5.67, "c": 11.223, "beta": 116.48}, "sites": [["K", "8f", 0.2492, 0.0527, 0.1329], ["Na", "8f", 0.159, 0.4627, 0.5232], ["Sm", "8f", 0.0632, 0.0461, 0.9503], ["Sm", "8f", 0.0631, 0.4627, 0.6727], ["Nb", "8f", 0.1515, 0.0337, 0.2833], ["O", "4e", 0, 0.7423, 0.25], ["O", "8f", 0.0011, 0.2514, 0.4759], ["O", "8f", 0.1019, 0.2304, 0.3411], ["O", "8f", 0.1308, 0.1917, 0.639], ["O", "8f", 0.1324, 0.2721, 0.1403], ["O", "8f", 0.1352, 0.2259, 0.8771], ["O", "8f", 0.2357, 0.0639, 0.3764]], "relaxed_in": "r²SCAN", "before_relaxation": {"source": "a measured one from the Crystallography Open Database", "space_group": "C2/c", "cell": {"a": 24.151, "b": 5.677, "c": 11.232, "beta": 116.56}, "sites": [["K", "8f", 0.2494, 0.052, 0.1336], ["Na", "8f", 0.1591, 0.4625, 0.5235], ["Sm", "8f", 0.0629, 0.0437, 0.9491], ["Sm", "8f", 0.0629, 0.4653, 0.6733], ["Nb", "8f", 0.1513, 0.0333, 0.2827], ["O", "4e", 0, 0.743, 0.25], ["O", "8f", 0.0008, 0.2506, 0.4769], ["O", "8f", 0.1016, 0.2285, 0.3407], ["O", "8f", 0.1311, 0.19, 0.6393], ["O", "8f", 0.1328, 0.2749, 0.1428], ["O", "8f", 0.1348, 0.2238, 0.877], ["O", "8f", 0.2351, 0.0637, 0.3761]]}}, "values": {"formation_energy_eV_per_atom": -3.105, "energy_above_hull_meV_per_atom": 0, "band_gap_eV": 4.44, "gap_is_direct": false, "least_direct_gap_eV": 4.45, "density_g_per_cm3": 5.4, "volume_Å3_per_atom": 14.95, "magnetic_order_without_4f_moments": "none", "dimensions_of_bonding": 3, "is_polar": false, "nearest_neighbours_Å": {"Nb–O": 1.83, "Na–O": 2.27, "Sm–O": 2.35, "K–O": 2.8}, "neighbours": {"K": "10 O at 2.80 to 3.27 Å", "Na": "5 O (1 at 2.27, 1 at 2.28 and 3 at 2.30 Å) [NaO₅ square pyramid]", "Sm1 and Sm2": "7 O at 2.35 to 2.56 Å", "Nb": "5 O (1 at 1.83, 3 at 1.95 and 1 at 1.99 Å)", "O1 and O2": "4 Sm at 2.35 to 2.40 Å", "O3": "1 Nb at 1.95 Å, 1 Na at 2.30 Å and 2 Sm at 2.42 and 2.43 Å", "O4, O5 and O6": "1 Nb at 1.95 to 1.99 Å, 1 Na at 2.27 to 2.30 Å, 2 Sm at 2.39 to 2.56 Å and 2 K at 3.11 to 3.27 Å", "O7": "1 Nb at 1.83 Å, 1 Na at 2.28 Å and 4 K at 2.80 to 2.93 Å"}, "shortest_distances_of_other_pairs_Å": {"Sm–Nb": 3.38, "K–Na": 3.38, "Na–Sm": 3.41, "K–Nb": 3.46, "Na–Nb": 3.57, "Sm–Sm": 3.61, "K–K": 3.74}, "lowest_mixture_of_other_formulas": [{"formula": "KNaSmNbO5", "space_group": "P4/nmm", "share_of_atoms": 0.783, "formation_energy_eV_per_atom": -2.921, "structure_is_from": "the Materials Project"}, {"formula": "Sm2O3", "space_group": "Ia-3", "share_of_atoms": 0.217, "formation_energy_eV_per_atom": -3.729, "structure_is_from": "the Materials Project"}], "energy_above_that_mixture_meV_per_atom": -8}, "measured": ["Measured at 294 K: a = 24.151 Å, b = 5.677 Å, c = 11.232 Å and β = 116.56° (Jagau et al., Inorganic Chemistry, 2009; COD 4303013). The relaxed volume is 0.1% smaller. In the measured cell, the relaxed fractional coordinates put every atom within 0.03 Å of its measured place.", "Measured: volume 14.97 Å³/atom (294 K, diffraction)."], "notes_on_the_results": {"notes": ["Through its 5 O, Na shares edges with 4 Sm, and corners with 5 Nb. Through its 7 O, each Sm shares edges with 2 Na, 5 Sm and 2 Nb, and corners with 3 Sm. Through its 5 O, Nb shares edges with 4 Sm, and corners with 5 Na. That count leaves out K.", "The formation energy is relative to bcc K, bcc Na, rhombohedral Sm, bcc Nb and O₂ molecules.", "The relaxed crystal is itself among the listed phases, one from the Materials Project, and the Materials Project or the COD lists a sample in its space group.", "No moments survive from a start with parallel spins.", "The band gap is indirect, from Γ to the zone-boundary point k = (0.5, 0.5, 0). The least direct gap lies at Γ. Here k is in the reciprocal axes of the conventional cell."]}, "run_times": {"relaxation_and_ground_state": ["The learned potential PET-OMat, first guess at the structure, which DFT may not use (46 atoms): 8 s on 4 vCPUs (AMD EPYC).", "Our DFT code, r²SCAN single point, 2 runs (46 atoms): 19 s (16 k-points, spin-polarised) and 25 s (64 k-points) on 16 vCPUs (AMD EPYC).", "Our DFT code, r²SCAN relaxation (46 atoms, 16 k-points, 7 steps): 21 s on 16 vCPUs (AMD EPYC).", "Our DFT code, r²SCAN single point with band energies, 2 runs (46 atoms, 16 k-points): 13 s (bands at 19 k-points) and 26 s (bands at 45 k-points) on 16 vCPUs (AMD EPYC).", "Together these used 28 vCPU-minutes."]}}